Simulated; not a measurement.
{"formula": "LaAg(CO3)2", "space_group": "C2/c", "property": "relaxed structure and formation energy", "method": {"name": "r²SCAN", "program": "dft", "known_error": "On oxides and halides in our tests, it missed measured formation enthalpies by 0.07 eV per atom and volumes by 1% on average. Its competing phases and elements may have used one too. Put on one zero, their energies agreed within 0.13 meV per atom in nine of ten, but about one magnetic run in fifty ended in another state."}, "notes": ["The hull is built from a list of measured and predicted phases of these elements, in the same method. Most of those were relaxed by a learned potential and then loosely by DFT, which in a few left the potential's cell as it was.", "In our tests the cohesive energies of 22 transition metals missed by 0.4 eV per atom on average, and a compound carries its elements' errors in proportion.", "A label such as O1 counts that element's sites, in the structure's order.", "Our list of phases has no other structure of this formula, so none was compared.", "r²SCAN puts Cu's and Ag's filled d levels too high, so such a compound's gap is typically 0.8 to 1.5 eV too narrow, and can close."], "caution": "Some of these results are doubtful; see the notes after them.", "structure": {"cell": {"a": 10.209, "b": 8.422, "c": 7.611, "beta": 122.92}, "sites": [["Ag", "4e", 0, 0.0685, 0.25], ["La", "4e", 0, 0.5995, 0.25], ["C", "8f", 0.2433, 0.3719, 0.2931], ["O", "8f", 0.1013, 0.3781, 0.1309], ["O", "8f", 0.151, 0.1992, 0.7146], ["O", "8f", 0.2312, 0.0546, 0.5424]], "relaxed_in": "r²SCAN", "before_relaxation": {"source": "a calculated one from the Alexandria database", "space_group": "C2/c", "cell": {"a": 9.823, "b": 9.146, "c": 7.607, "beta": 121.62}, "sites": [["Ag", "4e", 0, 0.0708, 0.25], ["La", "4e", 0, 0.5971, 0.25], ["C", "8f", 0.2462, 0.3722, 0.2897], ["O", "8f", 0.1028, 0.391, 0.1275], ["O", "8f", 0.1524, 0.2112, 0.7159], ["O", "8f", 0.2239, 0.0531, 0.5472]]}}, "values": {"formation_energy_eV_per_atom": -1.938, "energy_above_hull_meV_per_atom": 34, "cohesive_energy_eV_per_atom": 5.85, "band_gap_eV": 3.67, "gap_is_direct": false, "least_direct_gap_eV": 3.69, "density_g_per_cm3": 4.44, "volume_Å3_per_atom": 13.73, "magnetic_order": "none", "dimensions_of_bonding": 3, "is_polar": false, "nearest_neighbours_Å": {"C–O": 1.26, "Ag–O": 2.2, "La–O": 2.4}, "neighbours": {"Ag": "4 O (2 at 2.20 and 2 at 2.83 Å, the nearest two 174° apart) [AgO₄, all to one side, with angles of 73, 74, 102 and 174°; 4 more O at 3.12 to 3.19 Å]", "La": "8 O at 2.40 to 2.65 Å", "C": "3 O (1 at 1.26, 1 at 1.29 and 1 at 1.30 Å)", "O1": "1 C at 1.30 Å and 2 La at 2.50 and 2.53 Å", "O2": "1 C at 1.26 Å, 1 La at 2.40 Å and 1 Ag at 2.83 Å", "O3": "1 C at 1.29 Å, 1 Ag at 2.20 Å (C–O–Ag 120°) and 1 La at 2.65 Å"}, "shortest_distances_of_other_pairs_Å": {"Ag–C": 3.05, "Ag–La": 3.95, "Ag–Ag": 3.98}, "lowest_mixture_of_other_formulas": [{"formula": "La2(CO3)3", "space_group": "I2_13", "share_of_atoms": 0.7, "formation_energy_eV_per_atom": -2.454, "structure_is_from": "our own calculations"}, {"formula": "Ag2CO3", "space_group": "P2_1/m", "share_of_atoms": 0.3, "formation_energy_eV_per_atom": -0.85, "structure_is_from": "the Materials Project"}], "energy_above_that_mixture_meV_per_atom": 34}, "notes_on_the_results": {"notes": ["DFT reaches this structure both by itself and after a learned potential has taken the relaxation's first steps. No distortion of lower symmetry was looked for, except any that an order of spins or orbitals brings, so the crystal may be unstable against one.", "In a separate calculation of its elastic constants at 0 K, a strain lowered the structure's energy, so it came out mechanically unstable. These values are for it undistorted.", "Through its 4 O, Ag shares an edge with 1 La, and corners with 2 La and 4 C. Through its 8 O, La shares edges with 1 Ag, 2 La and 2 C, and corners with 2 Ag and 4 C. Through its 3 O, C shares an edge with 1 La, and corners with 2 Ag and 2 La.", "The formation energy is relative to fcc Ag, double hcp La, graphite and O₂ molecules.", "No moments survive from a start with parallel spins.", "The band gap is indirect, from the zone-boundary point k = (0.5, 0.5, 0) to Γ. The least direct gap lies at Γ. Here k is in the reciprocal axes of the conventional cell."]}, "run_times": {"relaxation_and_ground_state": ["The learned potential PET-MAD, first guess at the structure, which DFT may not use (20 atoms): 19 s on 4 vCPUs (AMD EPYC).", "r²SCAN single point, 3 runs (20 atoms): from 14 s (36 k-points, spin-polarised) to 22 s (144 k-points) on 4 vCPUs (Intel Xeon), summing to 58 s.", "r²SCAN relaxation, 2 runs (20 atoms): 41 s (36 k-points, 6 steps) and 55 s (24 k-points, 8 steps) on 4 vCPUs (AMD EPYC 7R43).", "r²SCAN relaxation (20 atoms, 24 k-points, 2 steps): 5 s on 16 vCPUs (Intel Xeon).", "r²SCAN single point with band energies (20 atoms, 36 k-points, bands at 79 k-points): 8 s on 16 vCPUs (AMD EPYC).", "r²SCAN single point with band energies (20 atoms, 36 k-points, bands at 14 k-points): 14 s on 4 vCPUs (AMD EPYC).", "Together these used 16 vCPU-minutes."]}}